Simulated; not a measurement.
{"formula": "MoO3", "space_group": "P4/nmm", "property": "band gap", "method": {"name": "HSE06, without phonons or spin–orbit coupling, but for the values that name the coupling", "program": "dft"}, "notes": ["The change that spin–orbit coupling makes to the gap is from HSE06 made self-consistent with it."], "caution": "The crystal's structure or ground state is in some doubt; see the notes after the results.", "values": {"band_gap_eV": 0.82, "gap_type": "direct", "valence_top_at": "Z", "conduction_bottom_at": "Z", "least_direct_gap_eV": 0.82, "band_gap_with_spin_orbit_eV": 0.82, "least_direct_gap_with_spin_orbit_eV": 0.82}, "measured": ["Measured on MoO3 (orthorhombic alpha-MoO3, Pnma): band gap 3.2 eV.", "Measured on MoO3 (Pnma): band gap 2.9 eV (direct).", "Measured on MoO3 (Pnma): optical gap 3.0 eV (optical absorption).", "Measured on MoO3 (orthorhombic alpha-MoO3, Pnma): smallest direct gap 3.2 eV (nanostructure, diffuse reflectance spectroscopy)."], "structure": {"origin_choice": 2, "cell": {"a": 5.25, "c": 4.126}, "sites": [["Mo", "2c", 0.25, 0.25, 0.0866], ["O", "2c", 0.25, 0.25, 0.4979], ["O", "4d", 0, 0, 0]], "relaxed_in": "r²SCAN", "starting_structure": "a calculated one from the Alexandria database"}, "ground_state": {"method": "r²SCAN", "program": "dft", "energy_above_hull_meV_per_atom": 29, "band_gap_eV": 0.12, "magnetic_order": "none"}, "notes_on_the_results": {"notes": ["The remaining notes are on the crystal's structure and ground state.", "The crystal lies 29 meV per atom above another structure of this formula, one from the Materials Project in space group P2_1/c."], "on_the_method": {"known_error": "In our tests on 27 semiconductors to which it gave under 1 eV, HSE06 missed the measured gap by 0.2 eV on average."}}, "run_times": {"this_property": ["HSE06 single point with band energies, 4 runs (8 atoms, 175 k-points): from 14 s (bands at 5 k-points) to 24 s (bands at 9 k-points) on 16 vCPUs (AMD EPYC), summing to 73 s.", "HSE06 single point (8 atoms, 175 k-points): 20 s on 16 vCPUs (AMD EPYC).", "r²SCAN+SOC single point with band energies (8 atoms, 96 k-points, with a search for the band edges over many further k-points): 9 s on 16 vCPUs (AMD EPYC).", "HSE06+SOC single point with band energies, 4 runs (8 atoms, 175 k-points): from 1.7 min (bands at 1 k-point) to 2.8 min (bands at 9 k-points) on 16 vCPUs (AMD EPYC), summing to 8.5 min.", "Together these used 2.7 vCPU-hours."]}}